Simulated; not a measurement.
{"formula": "HfRuPtZn", "space_group": "F-43m", "property": "plasma frequency and Fermi velocity", "method": {"name": "r²SCAN", "program": "The DFT code and BoltzTraP2 26.3.1", "known_error": "In our tests on 28 metals, its plasma frequencies missed the measured ones by 13% in the median and were mostly too high, most of all in the magnets Fe and FeSn, at 1.7 and 2.6 times the measured."}, "notes": ["BoltzTraP2 interpolated the bands from 120 irreducible k-points. The sums over the Fermi surface are at 300 K, without spin–orbit coupling. The plasma frequency is Drude's, unscreened. All electrons are taken to have one mean free path λ, which isn't calculated. Correlations that make electrons heavier are left out."], "structure": {"cell": {"a": 6.282}, "sites": [["Hf", "4a", 0, 0, 0], ["Ru", "4c", 0.25, 0.25, 0.25], ["Pt", "4d", 0.75, 0.75, 0.75], ["Zn", "4b", 0.5, 0.5, 0.5]], "relaxed_in": "r²SCAN", "starting_structure": "a calculated one from the Open Quantum Materials Database"}, "values": {"plasma_frequency_eV": 2.59, "rms_fermi_velocity_1e5_m_per_s": 7.1, "resistivity_times_mean_free_path_1e-16_ohm_m2": 53.7}, "ground_state": {"method": "r²SCAN", "program": "dft", "energy_above_hull_meV_per_atom": 0, "magnetic_order": "none"}, "notes_on_the_results": {"notes": ["On their own k-mesh, these sums have 0.079 states per eV and atom at the Fermi level."]}, "run_times": {"this_property": ["r²SCAN single point with band energies, 3 runs (4 atoms, 9×9×9 k-mesh): from 9 s (bands at 56 k-points) to 20 s (bands at 320 k-points) on 4 vCPUs (AMD EPYC), summing to 40 s.", "BoltzTraP2, band interpolation and Boltzmann transport, 2 runs (4 atoms, 4 bands): 7 s (56 irreducible k-points) and 8 s (120 irreducible k-points) on 4 vCPUs (AMD EPYC).", "Together these used 3.7 vCPU-minutes."]}}